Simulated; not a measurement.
{"subject": "Segregation of Ni in place of Al to the Σ3 (111)[1-10] symmetric tilt boundary of NiAl (CsCl type)", "series": ["Guests in place of Al at the Σ3 (111)[1-10] symmetric tilt boundary of NiAl (CsCl type), in which the guest changes", "Ni in place of Al at the grain boundaries of NiAl (CsCl type), in which the boundary changes"], "method": "Plane-wave PAW r²SCAN, at a cutoff of 480 eV, with no spin–orbit coupling, zero-point energy or entropy. The periodic cell has 128 sites and one guest for every 0.57 nm² of the boundary, 8.1 Å from its images. Its size is fixed, and its second boundary, whose atoms are held, is 13.6 Å away. The learned potential PET-MAD proposed forms at the boundary from 30 starts. r²SCAN relaxed 4 of those forms, mostly the likeliest to be lowest. The perfect crystal, in a cell of 128 sites, was searched likewise. A guest beside a vacancy wasn't tried, and a large one may lie lower there. Relaxations ran to 0.015 eV/Å, looser than the program's default, on 6 k-points with a Gaussian smearing of 0.25 eV. Each energy is a single point on 35 k-points, at a smearing of 0.15 eV, with a search for lower electronic states, extrapolated to no smearing. In those the program solves a few k-points and interpolates to the rest, which isn't its default, and the search's trials take a coarser mesh. The other cells' meshes are about as dense. The other methods are such single points on r²SCAN's lowest structures, scaled to their own volume of NiAl: PBEsol (360 eV, lengths × 0.9993) and RPBE (360 eV, lengths × 1.0186). Neighbours are an element's atoms up to 1.25 times as far as its nearest. A segregation energy is a form's energy less that of the guest's lowest form in the perfect crystal, so a negative one means that the boundary binds it. Whether the guest would dissolve or precipitate isn't tested.", "known_errors": "In our tests on 6 cases in conducting compounds, twice the area moved the lowest segregation energy by 0.03 eV on average (3% of the mean size, and at most 0.05 eV), and the change in the work of separation by 0.02 eV on average (2% of the mean size, and at most 0.03 eV). Harder searches on other potentials found a form over 0.05 eV lower, in the bulk or at the boundary, in 1 of 20 random cases, and on the faces in 1 of 20. The wider cells were of NiAl, RuAl and TiN, the searches were in those, ZrN and TaN, and neither had a silicide or an antisite.", "lab_check": "Too few measurements could be compared to pass or fail our segregation energies in conducting compounds. Against the only one, a loosely measured free energy in NiAl, r²SCAN bound the guest too strongly, by 438% of the measured size.", "clean_boundary": {"method": "r²SCAN", "crystal": "CsCl type", "sigma": 3, "disorientation_deg": 60.0, "energy_J_m2": 0.834, "excess_volume_A": 0.34, "work_of_separation_J_m2": 3.69, "roomiest_hole_radius_A": 1.94, "roomiest_hole_radius_in_the_bulk_A": 1.6, "repeat_in_coincidence_cells": 1, "found_by": "A search of 665 trials on interatomic potentials, ranked by the learned PET-MAD, varied the grains' slide, the boundary's number of atoms and its repeat, at the crystal's composition. r²SCAN relaxed the lowest candidates, and this is the lowest of those that ended soundly, or the simplest that ties with it."}, "in_the_perfect_crystal": [{"form": "in place of Al", "r²SCAN": {"site_without_the_guest": {"neighbours": "8 Ni at a mean 2.48 Å and 6 Al at a mean 2.86 Å", "Voronoi_volume_A3": 11.7}, "guest_to_neighbours_A": {"Ni": [2.49, 2.49, 2.49, 2.49, 2.49, 2.49, 2.5, 2.5], "Al": [2.8, 2.8, 2.8, 2.8, 2.81, 2.81]}, "guest_Voronoi_volume_A3": 11.7, "largest_move_of_the_host_A": 0.06, "guest_Bader_charge_e": -0.22}}], "at_the_boundary": [{"form": "in place of Al, 3.5 Å from the plane (the tightest site)", "such_places_per_nm2": 14.08, "r²SCAN": {"site_without_the_guest": {"neighbours": "8 Ni at a mean 2.47 Å and 6 Al at a mean 2.88 Å", "Voronoi_volume_A3": 11.6}, "guest_to_neighbours_A": {"Ni": [2.34, 2.45, 2.45, 2.45, 2.46, 2.54, 2.55, 2.55], "Al": [2.73, 2.73, 2.74, 2.92, 2.92, 2.93]}, "guest_Voronoi_volume_A3": 11.5, "largest_move_of_the_host_A": 0.07, "guest_Bader_charge_e": -0.24, "segregation_energy_eV": -0.08}}, {"form": "in place of Al, 1.8 Å from the plane", "such_places_per_nm2": 14.08, "r²SCAN": {"site_without_the_guest": {"neighbours": "7 Ni at a mean 2.46 Å and 7 Al at a mean 3.01 Å", "Voronoi_volume_A3": 12.8}, "guest_to_neighbours_A": {"Ni": [2.39, 2.39, 2.39, 2.51, 2.51, 2.51, 2.53], "Al": [2.82, 2.82, 2.82, 2.93, 2.93, 2.93, 3.45]}, "guest_Voronoi_volume_A3": 12.6, "largest_move_of_the_host_A": 0.07, "guest_Bader_charge_e": -0.16, "segregation_energy_eV": 0.08}}, {"form": "in place of Al, on the plane (the roomiest site)", "such_places_per_nm2": 7.04, "r²SCAN": {"site_without_the_guest": {"neighbours": "8 Ni at a mean 2.61 Å and 6 Al at a mean 2.93 Å", "Voronoi_volume_A3": 14.0}, "guest_to_neighbours_A": {"Ni": [2.59, 2.59, 2.64, 2.64, 2.64, 2.64, 2.65, 2.65], "Al": [2.82, 2.82, 2.82, 2.82, 2.82, 2.82]}, "guest_Voronoi_volume_A3": 13.5, "largest_move_of_the_host_A": 0.13, "guest_Bader_charge_e": -0.2, "segregation_energy_eV": 0.15}}], "lowest_form": {"segregation_energy_eV": {"r²SCAN": -0.08, "PBEsol": -0.06, "RPBE": -0.04}, "agreement": "In r²SCAN and PBEsol the boundary binds the guest. In RPBE the value is within 0.05 eV of zero. They span 0.04 eV, or 50% of the largest."}, "cohesion": {"method": "The cell is parted at the weakest cut that was found for the clean boundary (others may be as weak) by 13 Å of vacuum, with a dipole correction, and relaxed. The change in the work of separation is the guest's energy on the faces less that in its lowest form at the boundary (Rice and Wang's measure), so a positive one strengthens it and a negative one embrittles it. This is ideal brittle parting, with no plasticity, and it matters only as far as the guest gathers there. r²SCAN relaxed 3 of the potential's forms on the faces.", "lab_check": "Too few measurements could be compared to pass or fail our changes to cohesion in conducting compounds. r²SCAN had the right sign for 0 of 2 guests that mechanical tests find to strengthen NiAl's boundaries, or for 2 of 2 with the guest left where the cut finds it. No other compound was checked.", "doubts": ["Some of these results are doubtful; see the notes after them."], "with_the_guest_in_its_lowest_form_on_or_just_under_either_face": {"form": "in place of Al, 1.5 Å beneath the outermost plane of a face that ends in Al", "r²SCAN": {"site_without_the_guest": {"neighbours": "7 Ni at a mean 2.48 Å and 6 Al at a mean 2.86 Å", "Voronoi_volume_A3": 13.1}, "guest_to_neighbours_A": {"Ni": [2.43, 2.44, 2.44, 2.54, 2.57, 2.57, 2.57], "Al": [2.6, 2.6, 2.6, 2.91, 2.91, 2.91]}, "guest_Voronoi_volume_A3": 12.6, "largest_move_of_the_host_A": 0.18, "guest_Bader_charge_e": -0.35, "change_in_work_function_eV": -0.13, "segregation_energy_eV": -0.24}, "change_in_work_of_separation_eV_per_guest": {"r²SCAN": -0.16, "PBEsol": -0.15, "RPBE": -0.19}, "at_this_coverage": {"r²SCAN": {"J_m2": -0.05, "percent_of_the_clean_work": -1.2}}, "agreement": "The methods agree on the sign. In r²SCAN, PBEsol and RPBE it lowers the work of separation of the boundary. They span 0.04 eV, or 21% of the largest."}, "with_the_guest_left_where_that_cut_finds_it": "That cut misses the guest, which stays 3.3 Å under a face.", "notes_on_the_results": {"doubts": ["So its faces are metastable, and the value of a guest that disturbs them is unsure by up to about 0.7 eV."]}}, "structure": {"about": "The lowest form at the boundary, relaxed in r²SCAN, in Å, from the guest outwards. The boundary is normal to z.", "cell": [[8.1, 0.0, 0.0], [4.05, 7.015, 0.0], [0.0, 0.0, 27.127]], "atoms": "Ni 0.00 0.00 0.00; Ni 0.00 0.00 2.34; Ni 2.03 1.17 -0.71; Ni -2.03 1.17 -0.71; Ni 0.00 -2.35 -0.71; Ni 0.00 0.00 -2.46; Ni -2.03 -1.17 1.00; Ni 0.00 2.34 1.00; Ni 2.03 -1.17 1.00; Al 0.00 2.28 -1.50; Al 1.98 -1.14 -1.50; Al -1.98 -1.14 -1.51; Al -2.01 1.16 1.78; Al 0.00 -2.32 1.78; Al 2.01 1.16 1.78; Al 2.03 1.17 -3.21; Al -2.03 1.17 -3.21; Al 0.00 -2.35 -3.21; Al -4.05 0.00 0.06; Al -2.03 -3.51 0.06; Al -2.02 -1.16 3.57; Al 2.02 -1.16 3.57; Al 0.00 2.33 3.57; Ni 0.00 2.34 -4.00; Ni 2.02 -1.17 -4.00; Ni -2.03 -1.17 -4.00; Ni -4.05 -0.01 -2.38; Ni -2.04 -3.51 -2.38; Ni 2.03 3.51 2.39; Ni 4.05 0.01 2.39; Ni 0.00 0.00 4.73; Ni -4.05 -2.34 -0.72; Ni 4.05 2.34 0.99; Al 0.00 0.00 -4.88; Al 4.05 2.34 -1.53; Al -4.05 -2.34 1.81; Al -4.05 -2.34 -3.19; Al -2.02 1.17 5.33; Al 0.00 -2.33 5.33; Al 2.03 1.17 5.33; Al 4.05 2.34 3.57; Ni 2.02 1.17 -5.70; Ni 4.05 2.34 -4.02; Ni -2.03 1.17 -5.70; Ni 0.00 -2.34 -5.70; Ni -4.05 0.01 4.75; Ni -2.02 -3.51 4.75; Al 2.02 3.51 -4.86; Al 4.05 0.00 -4.86; Ni -2.02 -1.17 6.15; Ni 2.03 -1.17 6.15; Ni 0.00 2.34 6.15; Al 0.00 2.34 -6.46; Al 2.02 -1.17 -6.46; Al -2.03 -1.17 -6.46; Al -6.07 -3.51 0.06; Al -4.05 -2.34 5.32; Al 0.00 0.00 7.08; Ni -4.05 -2.34 -5.68; Ni -0.01 0.00 -7.39; Ni -6.07 -3.51 -2.38; Ni 6.07 3.51 2.39; Ni 4.05 2.34 6.16; Al 4.05 2.34 -6.46; Al -4.05 0.00 7.10; Al -2.02 -3.51 7.10; Ni -2.03 1.17 7.86; Ni 0.00 -2.34 7.86; Ni 2.03 1.17 7.86; Ni 2.02 3.50 -7.40; Ni 4.04 0.00 -7.40; Ni -6.07 -3.51 4.75; Al 6.07 3.51 -4.86; Al 2.02 1.17 -8.23; Al -0.01 -2.34 -8.23; Al -2.03 1.17 -8.23; Al 2.02 -1.17 8.69; Al 0.00 2.34 8.69; Al -2.03 -1.17 8.69; Ni 2.02 -1.17 -8.80; Ni -0.01 2.33 -8.80; Ni -2.03 -1.17 -8.80; Ni -4.05 -2.34 7.86; Al -4.06 -2.34 -8.23; Ni 0.00 0.00 9.54; Al 4.05 2.34 8.69; Ni 4.04 2.33 -8.80; Al -6.07 -3.51 7.10; Al -0.01 0.00 -9.98; Ni 6.07 3.50 -7.40; Ni 2.02 3.51 9.55; Ni 4.05 0.00 9.55; Al 2.02 1.17 10.36; Al -2.03 1.17 10.36; Al 0.00 -2.34 10.36; Al 4.04 0.00 -9.98; Al 2.02 3.50 -9.98; Al -4.05 -2.34 10.35; Ni 2.02 -1.17 11.16; Ni 0.00 2.34 11.16; Ni -2.03 -1.17 11.16; Ni 2.02 -1.17 -11.17; Ni -0.01 2.33 -11.17; Ni -2.03 -1.17 -11.17; Ni 6.07 3.51 9.55; Al 2.02 1.17 -11.74; Al -0.01 -2.34 -11.74; Al -2.03 1.17 -11.74; Al 0.00 0.00 12.02; Ni 4.05 2.34 11.16; Ni 4.04 2.33 -11.17; Al 6.07 3.50 -9.98; Ni -0.01 0.00 -12.57; Al -4.06 -2.34 -11.74; Al 2.02 3.51 12.03; Al 4.05 0.00 12.03; Ni 2.02 1.17 12.85; Ni -2.03 1.17 12.85; Ni 0.00 -2.34 12.85; Ni 4.04 0.00 -12.57; Ni 2.02 3.50 -12.57; Ni -4.05 -2.34 12.85; Al 2.02 -1.17 -13.51; Al 0.00 2.34 -13.51; Al -2.03 -1.17 -13.51; Al 6.07 3.51 12.02; Al 4.05 2.34 -13.51; Ni 6.07 3.50 -12.57"}, "run_times": ["relaxations with the learned potential PET-MAD, which propose the guest's sites, 3 runs (128 atoms): 34 to 44 s each on 16 vCPUs (AMD EPYC, Intel Xeon).", "r²SCAN relaxation, 10 runs (128 atoms): 86 to 642 s each on 8 vCPUs (AMD EPYC, Intel Xeon).", "r²SCAN single point, with a search for lower electronic states, in the DFT code, 2 runs (128 atoms): 30 to 41 s each on one H200.", "r²SCAN single point, with a search for lower electronic states, in the DFT code, 3 runs (128 atoms): 240 to 510 s each on 16 vCPUs (AMD EPYC).", "PBEsol stresses of the perfect crystal, for its lattice, in the DFT code (2 atoms): 5 s on 16 vCPUs (AMD EPYC).", "PBEsol single point, with a search for lower electronic states, in the DFT code, 4 runs (128 atoms): 22 to 25 s each on one H200.", "PBEsol single point, with a search for lower electronic states, in the DFT code, 3 runs (128 atoms): 56 to 229 s each on 16 vCPUs (AMD EPYC).", "RPBE stresses of the perfect crystal, for its lattice, in the DFT code (2 atoms): 7 s on 16 vCPUs (AMD EPYC).", "RPBE single point, with a search for lower electronic states, in the DFT code, 3 runs (128 atoms): 25 to 28 s each on one H200.", "RPBE single point, with a search for lower electronic states, in the DFT code, 3 runs (128 atoms): 88 to 307 s each on 16 vCPUs (AMD EPYC).", "r²SCAN single point, with a search for lower electronic states, in the DFT code, 4 runs (128 atoms): 32 to 54 s each on one H100.", "r²SCAN relaxation, 2 runs (128 atoms): 14 to 30 s each on one H200.", "r²SCAN relaxation (128 atoms): 15 s on one H100.", "RPBE single point, with a search for lower electronic states, in the DFT code (128 atoms): 26 s on one H100."]}